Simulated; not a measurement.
{"formula": "Tl2Zr3OF12", "space_group": "R-3m", "property": "electronic permittivity and Born charges", "method": {"name": "HSE06 perturbation theory, with the ions held, on the structure from r²SCAN", "program": "dft", "known_error": "In our tests of HSE06 on 19 crystals without moments, the electronic permittivity was typically 2% from the measured one, and at worst 35% too low."}, "notes": ["The indices and the reflectance, at normal incidence, hold well below the gap and above the vibrations, and the polarisability is by Clausius and Mossotti's relation. A single permittivity is a mean over directions, and the single index and the reflectance follow from the mean electronic permittivity. The principal indices are listed lowest first, and the birefringence is their spread.", "Tensors have x along a and y in the plane of a and b, and a Born tensor is that of the atom at its site's listed position, with a row for each direction of the field. An element's sites are numbered in the structure's order.", "The structure's stability wasn't tested in HSE06.", "The values leave out spin–orbit coupling.", "The remaining notes are on the crystal's structure and ground state.", "The gap of a halide in r²SCAN is typically 25 to 35% too narrow, by our tests."], "structure": {"cell": {"a": 7.742, "c": 29.855}, "sites": [["Tl", "3a", 0, 0, 0], ["Tl", "3b", 0, 0, 0.5], ["Tl", "6c", 0, 0, 0.1387], ["Zr", "18h", 0.1511, 0.8489, 0.2729], ["O", "6c", 0, 0, 0.2878], ["F", "18f", 0.3517, 0, 0], ["F", "18h", 0.1118, 0.8882, 0.5947], ["F", "18h", 0.1435, 0.8565, 0.2062], ["F", "18h", 0.1645, 0.8355, 0.9254]], "relaxed_in": "r²SCAN", "starting_structure": "a measured one from the Crystallography Open Database"}, "values": {"electronic_permittivity": 2.82, "refractive_index": 1.68, "principal_refractive_indices": [1.68, 1.68, 1.683], "birefringence": 0.003, "reflectance_below_the_gap": 0.064, "electronic_polarisability_Å3_per_formula_unit": 23.3, "electronic_permittivity_tensor": [[2.82, 0, 0], [0, 2.82, 0], [0, 0, 2.83]], "born_charges_e": [{"site": "Tl1", "mean": 1.84, "tensor": [[2.24, 0, 0], [0, 2.24, 0], [0, 0, 1.04]]}, {"site": "Tl2", "mean": 1.76, "tensor": [[1.74, 0, 0], [0, 1.74, 0], [0, 0, 1.79]]}, {"site": "Tl3", "mean": 1.68, "tensor": [[1.45, 0, 0], [0, 1.45, 0], [0, 0, 2.13]]}, {"site": "Zr", "mean": 4.99, "tensor": [[5.26, -0.5, -0.17], [-0.5, 4.69, 0.1], [0.02, -0.01, 5.01]]}, {"site": "O", "mean": -2.22, "tensor": [[-2.82, 0, 0], [0, -2.82, 0], [0, 0, -1.02]]}, {"site": "F1", "mean": -1.33, "tensor": [[-1.36, 0, 0], [0, -0.76, -0.35], [0, -0.2, -1.88]]}, {"site": "F2", "mean": -1.41, "tensor": [[-1.21, -0.82, -0.02], [-0.82, -2.16, 0.01], [-0.03, 0.02, -0.86]]}, {"site": "F3", "mean": -1.36, "tensor": [[-1.07, 0.25, 0.03], [0.25, -0.77, -0.02], [-0.05, 0.03, -2.23]]}, {"site": "F4", "mean": -1.3, "tensor": [[-1.48, -0.07, -0.24], [-0.07, -1.56, 0.14], [-0.15, 0.09, -0.87]]}]}, "ground_state": {"method": "r²SCAN", "program": "dft", "energy_above_hull_meV_per_atom": 0, "magnetic_order": "none"}, "run_times": {"this_property": ["HSE06 single point (36 atoms, 2×2×2 k-mesh): 39 s on 16 vCPUs (Intel Xeon).", "HSE06 DFPT permittivity and Born charges with their ground state (36 atoms, 2×2×2 k-mesh, further k-points of its own for the field's response): 83 s on 32 vCPUs (Intel Xeon).", "Together these used 55 vCPU-minutes."]}}